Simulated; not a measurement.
{"formula": "Sm3GaO6", "space_group": "Cmc2_1", "property": "electric field gradients and quadrupole couplings", "method": {"name": "r²SCAN", "program": "our DFT code", "known_error": "In our tests on 74 crystals, 83 quadrupole couplings of various elements lay typically 10% from the measured ones, and within 25% four times in five, though small ones can be far off."}, "notes": ["The gradients are for atoms at rest. Vzz is the tensor's principal value of largest size. A coupling is the size of eQVzz/h, for the isotope's tabulated quadrupole moment Q (Stone, IAEA, INDC(NDS)-0833, 2021). A site's number counts its element's sites in the structure's order.", "Any hyperfine field from the 4f moments of Sm is left out.", "The remaining notes are on the crystal's structure and ground state.", "Sm is calculated as trivalent, with its 4f electrons held in the core, so their moment and levels are left out. Its PAW file is pslibrary's, regenerated with an added f projector that was set by agreement with VASP.", "Sm's empty 4f level may really lie below the conduction band, and narrow the gap.", "The gap in r²SCAN is usually too narrow, unless a real 4f level lies inside it."], "caution": "Some of these results are doubtful; see the notes after them.", "values": {"sites": {"Sm1": {"Vzz_1e21_V_per_m2": null}, "Sm2": {"Vzz_1e21_V_per_m2": null}, "Ga": {"Vzz_1e21_V_per_m2": -4.22, "asymmetry": 0.32, "Vzz_axis": "towards a neighbouring O", "isotope": "69Ga", "quadrupole_coupling_size_MHz": 17.5, "highest_NQR_line_MHz": 8.88}, "O1": {"Vzz_1e21_V_per_m2": 7.79, "asymmetry": 0.07, "isotope": "17O", "quadrupole_coupling_size_MHz": 4.82, "highest_NQR_line_MHz": 1.45}, "O2": {"Vzz_1e21_V_per_m2": 4.4, "asymmetry": 0.17, "isotope": "17O", "quadrupole_coupling_size_MHz": 2.72, "highest_NQR_line_MHz": 0.813}, "O3": {"Vzz_1e21_V_per_m2": 5.25, "asymmetry": 0.15, "isotope": "17O", "quadrupole_coupling_size_MHz": 3.25, "highest_NQR_line_MHz": 0.97}, "O4": {"Vzz_1e21_V_per_m2": -1.31, "asymmetry": 0.47, "isotope": "17O", "quadrupole_coupling_size_MHz": 0.81, "highest_NQR_line_MHz": 0.234}}}, "structure": {"cell": {"a": 9.072, "b": 11.37, "c": 5.527}, "sites": [["Sm", "4a", 0, 0.1034, 0], ["Sm", "8b", 0.1928, 0.3942, 0.0454], ["Ga", "4a", 0, 0.3077, 0.5782], ["O", "4a", 0, 0.2845, 0.2488], ["O", "4a", 0, 0.4591, 0.7121], ["O", "8b", 0.1554, 0.2386, 0.7489], ["O", "8b", 0.1597, 0.0142, 0.2742]], "relaxed_in": "r²SCAN", "starting_structure": "a measured one from the Crystallography Open Database"}, "ground_state": {"method": "r²SCAN", "program": "our DFT code", "energy_above_hull_meV_per_atom": 0, "magnetic_order_without_4f_moments": "none"}, "notes_on_the_results": {"notes": ["In 10²¹ V/m², Vzz comes out as −4.32 (asymmetry 0.15) at Sm1 and −14.3 (asymmetry 0.68) at Sm2. That isn't given as a value, since the 4f electrons are frozen as a round shell, which leaves out their own gradient.", "By Löwdin's projections, Ga's p orbital along the axis of Vzz holds 0.48 electrons, and the two across it 0.45 each on average. These counts move charge from anions to cations, so they compare only between sites with like neighbours, and to about 0.03 electron. In our tests an imbalance of under 0.2 electron followed the gradient poorly."]}, "run_times": {"this_property": ["Our DFT code, r²SCAN single point with electric field gradients (20 atoms, 128 k-points): 28 s on 4 vCPUs (AMD EPYC).", "Our DFT code, r²SCAN single point (20 atoms, 128 k-points): 48 s on 4 vCPUs (AMD EPYC).", "Together these used 5.1 vCPU-minutes."]}}